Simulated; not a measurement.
{"defect": "interstitial H", "place": "3.9 Å into the amorphous SiO₂ from interface 1, Si(001) under SiO₂", "stack": "SiO₂ on Si(001) (model 2)", "series": ["interstitial H in a stack of SiO₂ on Si(001) (model 2), by its depth at interface 1, Si(001) under SiO₂"], "model": "The clean cell has 257 atoms and is 12.2 × 12.2 Å in the plane. It repeats 18 Å of Si and 12 Å of amorphous SiO₂, with no vacuum. In the plane the Si has r²SCAN's lattice constant (a = 5.444 Å). The film is one small, fully bonded network of about 2.2 g/cm³, which stands in for the glass. The channel's atoms with one, two and three bonds to O number 5, 4 and 3 at interface 1, and 3, 4 and 5 at interface 2. The cell is one of 48 networks that were annealed by switching bonds under a model of springs, with six H atoms on chosen sorts of site. The learned potential PET-MAD relaxed the lowest, and r²SCAN chose among eight for a low energy, a clean gap, a small field in the channel and a usual density. The cell was aged until 47 anneals and pushes with PET-MAD proposed nothing that r²SCAN put 0.01 eV lower. r²SCAN then relaxed its atoms and its period. A real interface has many local structures, and this is only one.", "method": "Plane-wave PAW DFT in our DFT code, with waves that fade out about a cutoff of 510 eV and end at 561, the one k-point (¼, ¼, ¼) and 0.01 eV of Gaussian smearing. The meta-GGA r²SCAN and the screened hybrid HSE06 each relaxed all the atoms, at a fixed lattice. The learned potential PET-MAD, which knows no charge, relaxed 74 starts near this site and proposed 31 forms. Rough neutral single points, and then the relaxed states' orbitals, suggested which charges could be stable with the Fermi level between about -1.6 and 2.7 eV on HSE06's scale below. No charge past ±4 was tried, nor past ±2 in a cell that differs from the clean one only by an O atom or an added H. r²SCAN relaxed the likeliest forms, and some that were built by rule, with the charge +1, 0 or −1. In each charge that it held, it also relaxed any new form among the lowest two that another learned potential found from those forms and 32 or more distortions. That search had two rounds, whose starts and forms are counted together, repeats included. The second had more and other distortions, and handed up to twice as many forms to r²SCAN. In the end each charge's Gaussian was moved across the layers from the defect's centre, by its fitted dipole over that charge and by 4 Å at most. The dipole was fitted again there, and that correction is the one used unless it gave a lower energy. The forms were then ranked again. HSE06 relaxed the lowest of them and further starts, with the charge +1, 0 or −1. Each charge's lowest state was then solved again, in every functional, with a free spin and a search for lower electronic states. A charge counts only if it stays at the defect. Its periodic images are removed by this study's own solution of Komsa and Pasquarello's model, with a Gaussian charge and a fitted dipole between layers of calculated permittivity, lined up at the far atoms. As a check, HSE06 relaxed each state again in a cell of twice the area, without that search. A layer's band edges are calculated apart, in the same functional on a k-mesh, and lined up by the potential at its inner atoms. They are the bulk material's, and lack a thin layer's confinement, though a monolayer's are those of the lone sheet. A crystal's have r²SCAN's shift from spin–orbit coupling, which nothing else has, and a glass's lie in the tails of its bands. No energy has vibrations or temperature.", "known_errors": "Against 10 measured levels of dangling bonds at Si and SiC under SiO₂, HSE06 was 0.58 eV off on average (28% of the gap). That failed our check, as it did no better between like cases than predicting no change. On Si its +1/0 levels were on average 0.31 eV too low (28%), and its 0/−1 levels 0.13 eV too high (12%). On SiC those of a C adatom over a second-layer C, which may not be the measured centre, were 2.01 eV too high (62%). Against 46 measured levels of main-group defects in bulk crystals, placed in the middle of such stacks' channels, HSE06 gave a value for 43, and was 0.13 eV off on average (7% of the gap). That missed our marks, but beat predicting no change between like cases. Against 24 measured levels of transition metals placed likewise, HSE06 was 0.18 eV off on average (13% of the gap). That passed our check. Against 9 measured levels in insulators, which are less surely assigned, HSE06 gave a value for 7, and was 0.54 eV off on average (8% of the insulator's calculated gap), mostly too low. That missed our marks, but beat predicting no change between like cases. Against 36 measured valence offsets at insulators, HSE06 was 0.73 eV off on average (36% of their size), mostly too low. That missed our marks, but beat predicting no change between like cases. HSE06's isotropic hyperfine couplings were a median of 22% from 9 measured ones. That missed our marks, but beat predicting no change between like cases. This stack's HSE06 barrier for holes from Si into amorphous SiO₂, as a mean over its interfaces, is 0.73 eV (16%) under the median of 4 laboratories' measurements. This stack's HSE06 barrier for electrons from the valence edge of Si into amorphous SiO₂, as a mean over its interfaces, is 0.51 eV (12%) under the median of 2 laboratories' measurements. A 4×4 k-mesh moved r²SCAN's formation energies of seven defects by up to 0.03 eV (about 1%) in a stack on Si that is 12 Å wide, and a Si vacancy's by 0.18 eV (about 5%) in one of 11 Å. The search for forms had one round unless the method says two, and it can miss a lower one, above all in a glass. After one round, a harder search put some charge over 0.1 eV lower in r²SCAN in 18 of 70 random defects, by 0.55 eV on average (19% of those formation energies) and up to 1.3. After two, a third round did so in 8 of 50 others, by 0.47 eV on average (23% of those formation energies) and up to 1.0. A state with fewer than two unpaired electrons had our DFT code's light search for lower electronic states, and its standard one lowered none of 180 such states. In 139 defects, VASP's r²SCAN levels on the same structures differed by 0.02 eV on average (0.8% of the first layer's HSE06 gap).", "notes": ["In HSE06's charge +1, 0 and −1 the defect's rebonding has left Si120 short of a bond, about 7 Å away and 2.7 Å into the Si from interface 1, Si(001) under SiO₂. In charge 0 an unpaired electron is centred there. A carrier on such an atom counts as staying at the defect, but the place given doesn't follow it there.", "In HSE06's charge +1, 0 and −1 one of the stack's own H atoms has left its bond (Si133–H134) to form H₂, which makes another defect. Its energy and levels include that reaction.", "The defect may have further levels in its own layer's wider gap, since a charge whose orbital lies in the bands of Si can't be kept on it here."], "conventions": "Edges, levels and orbitals count from each functional's own valence edge of Si, where that layer comes nearest to the defect. A formation energy has the Fermi level there, and exchanges atoms with H₂ molecules. Atoms keep their numbers in the clean stack. The near atoms' places count from the defect's centre, with z across the layers. Each is at its periodic image nearest that, so a bond may cross the cell's edge. An IAO charge is an atom's charge in our DFT code's intrinsic atomic orbitals. A distortion includes any shift of whole layers against each other, which so small a cell can exaggerate.", "band_edges_eV": {"HSE06": {"Si": {"valence": 0.0, "conduction": 1.13}, "amorphous SiO₂": {"valence": -3.77, "conduction": 3.71}}, "HISS": {"Si": {"valence": 0.0, "conduction": 1.41}, "amorphous SiO₂": {"valence": -4.26, "conduction": 4.28}}, "TASK": {"Si": {"valence": 0.0, "conduction": 1.0}, "amorphous SiO₂": {"valence": -3.52, "conduction": 4.98}}, "r²SCAN": {"Si": {"valence": 0.0, "conduction": 0.76}, "amorphous SiO₂": {"valence": -3.17, "conduction": 3.19}}, "G₀W₀ from HSE06, in the bulk crystal, on HSE06's scale, with no like correction to the defect's levels": {"known_error": "G₀W₀'s edges aren't shown to be better than the hybrids'. It has no vertex terms or vibrations, its gap of Si is 1.41 eV, or 26% over the 1.12 measured at room temperature, and a start from r²SCAN made seven crystals' gaps 6 to 15% narrower.", "Si": {"valence": -0.55, "conduction": 0.86}}}, "lowest held charges as the Fermi level rises through the gap of Si": {"HSE06": ["+1", "0", "−1"], "HISS": ["+1", "0", "−1"], "TASK": ["0", "−1"], "r²SCAN": ["0", "−1"]}, "charge_transition_levels": [{"charges": "+1/0", "eV": {"HSE06": 0.14, "HISS": 0.24, "TASK": -0.12, "r²SCAN": -0.09}, "against Si": {"in the gap": ["HSE06", "HISS"], "under the valence edge": ["TASK", "r²SCAN"]}, "in_HSE06": {"both_charges_can_be_the_lowest": true, "mass_weighted_distortion_angstrom_root_u": 2.1, "from the edges of Si, eV": {"over_valence": 0.14, "under_conduction": 0.98}, "from the edges of amorphous SiO₂, eV": {"over_valence": 3.91, "under_conduction": 3.56}}}, {"charges": "0/−1", "eV": {"HSE06": 0.99, "HISS": 1.31, "TASK": 0.83, "r²SCAN": 0.75}, "against Si": {"in the gap": ["HSE06", "HISS", "TASK", "r²SCAN"]}, "in_HSE06": {"both_charges_can_be_the_lowest": true, "mass_weighted_distortion_angstrom_root_u": 3.1, "from the edges of Si, eV": {"over_valence": 0.99, "under_conduction": 0.14}, "from the edges of amorphous SiO₂, eV": {"over_valence": 4.75, "under_conduction": 2.72}, "eV in a cell of twice the area": 1.03}}], "U = E(q+1) + E(q−1) − 2E(q), in eV, by q": {"0": {"HSE06": 0.85, "HISS": 1.07, "TASK": 0.95, "r²SCAN": 0.84}}, "charge_states": [{"charge": "+1", "formation_energy_eV": {"HSE06": -0.29, "HISS": -0.43, "r²SCAN": -0.15}, "in_HSE06": {"net_spin_moment_mu_B": 0, "atoms": [{"atom": "H258", "bonds_angstrom": {"H134": 0.745}, "iao_charge": 0.02}, {"atom": "Si120", "bonds_angstrom": {"Si109": 2.288, "Si107": 2.32, "Si5": 2.333}, "bond_angles_degrees": [105.6, 120.9, 124.7], "iao_charge": 0.16, "iao_charge_in_the_clean_stack": 0.48}, {"atom": "O256", "bonds_angstrom": {"Si133": 1.655, "Si115": 1.688}, "bond_angles_degrees": [136.6], "iao_charge": -0.89, "iao_charge_in_the_clean_stack": -0.87}, {"atom": "Si133", "bonds_angstrom": {"O234": 1.628, "O215": 1.641, "O256": 1.655, "Si126": 2.422}, "bond_angles_degrees": [105.7, 107.9, 108.9, 109.2, 112.3, 112.6], "iao_charge": 1.47, "iao_charge_in_the_clean_stack": 1.17}, {"atom": "H134", "bonds_angstrom": {"H258": 0.745}, "iao_charge": -0.02, "iao_charge_in_the_clean_stack": -0.16}], "new_bonds_angstrom": {"Si133–O256": 1.66, "H134–H258": 0.74}, "broken_bonds_angstrom": {"Si120–O256": 3.19, "Si133–H134": 3.73}, "largest_move_of_a_host_atom_angstrom": {"within 5 Å": 1.28, "beyond": 0.88}, "included_correction_for_periodic_images_eV": 0.02, "near_atoms_angstrom": {"H258": [0.02, -0.04, -0.05], "H134": [-0.03, 0.53, -0.52], "O203": [-1.23, 0.09, 2.7], "O246": [-1.2, -2.74, -0.39], "O250": [0.65, 1.85, 2.51], "O234": [-1.24, -1.52, -2.78], "O244": [-0.46, 2.84, -2.0], "Si158": [-0.84, 1.61, 3.08], "Si9": [-2.11, -2.36, -1.68], "O225": [3.33, -0.4, -1.47], "H141": [0.38, 3.67, 0.22], "O215": [1.33, -1.06, -3.3], "O216": [0.69, -3.56, 1.3], "Si153": [2.65, -0.18, -2.9], "O245": [-1.84, 2.6, 2.32], "Si2": [-0.23, -3.98, 0.03], "O240": [3.15, 1.93, 1.52], "Si133": [-0.19, -1.01, -3.92], "Si126": [-0.77, 1.17, -4.8], "O256": [-0.25, -2.04, -5.21], "Si5": [4.26, -1.34, -5.21], "Si115": [-1.42, -2.58, -6.3], "Si120": [2.49, -1.44, -6.73], "Si107": [1.59, 0.49, -7.64], "Si109": [2.77, -3.41, -7.86]}}, "change of HSE06's formation energy in a cell of twice the area, eV": -0.05, "higher_forms_without_the_electronic_search": {"r²SCAN": [{"eV_higher": 1.24, "net_spin_moment_mu_B": 0, "new_bonds_angstrom": {"O231–H258": 0.99}}, {"eV_higher": 1.46, "net_spin_moment_mu_B": 0, "new_bonds_angstrom": {"O216–H258": 1.01}}, {"eV_higher": 1.59, "net_spin_moment_mu_B": 0, "new_bonds_angstrom": {"O203–H258": 0.97}}, {"eV_higher": 1.63, "net_spin_moment_mu_B": 0, "new_bonds_angstrom": {"Si121–O142": 1.84, "O231–H258": 0.97}, "broken_bonds_angstrom": {"Si121–O231": 2.59}}]}}, {"charge": "0", "formation_energy_eV": {"HSE06": -0.15, "HISS": -0.19, "r²SCAN": -0.23}, "in_HSE06": {"net_spin_moment_mu_B": 1, "atoms": [{"atom": "H258", "bonds_angstrom": {"H134": 0.745}, "iao_charge": 0.01}, {"atom": "Si120", "bonds_angstrom": {"Si109": 2.298, "Si5": 2.307, "Si107": 2.331}, "bond_angles_degrees": [102.5, 116.6, 118.6], "iao_charge": -0.12, "iao_charge_in_the_clean_stack": 0.48}, {"atom": "O256", "bonds_angstrom": {"Si133": 1.643, "Si115": 1.675}, "bond_angles_degrees": [141.0], "iao_charge": -0.89, "iao_charge_in_the_clean_stack": -0.87}, {"atom": "Si133", "bonds_angstrom": {"O234": 1.633, "O215": 1.643, "O256": 1.643, "Si126": 2.424}, "bond_angles_degrees": [106.7, 107.2, 107.9, 110.4, 112.2, 112.2], "iao_charge": 1.47, "iao_charge_in_the_clean_stack": 1.17}, {"atom": "H134", "bonds_angstrom": {"H258": 0.745}, "iao_charge": -0.01, "iao_charge_in_the_clean_stack": -0.16}], "new_bonds_angstrom": {"Si133–O256": 1.64, "H134–H258": 0.74}, "broken_bonds_angstrom": {"Si120–O256": 3.14, "Si133–H134": 3.72}, "largest_move_of_a_host_atom_angstrom": {"within 5 Å": 1.3, "beyond": 1.05}, "hirshfeld_spins": {"Si120": 0.52}, "hyperfine_couplings_MHz": [{"atom": "Si120", "isotope": "Si-29", "isotropic": -232.9, "principal_values": [-371.3, -164.2, -163.0]}, {"atom": "Si91", "isotope": "Si-29", "isotropic": -39.2, "principal_values": [-48.9, -34.9, -33.7]}, {"atom": "Si100", "isotope": "Si-29", "isotropic": -33.6, "principal_values": [-41.9, -30.2, -28.7]}, {"atom": "Si5", "isotope": "Si-29", "isotropic": 23.4, "principal_values": [18.2, 25.2, 27.0]}], "localised_orbitals": [{"eV": -0.05, "spin": "up", "filling": 1.0, "share_on_the_near_atoms": 0.48, "largest_shares": {"Si120": 0.34}}], "included_correction_for_periodic_images_eV": 0.0, "near_atoms_angstrom": {"H258": [0.0, 0.0, 0.0], "H134": [-0.06, 0.55, -0.49], "O203": [-1.24, 0.09, 2.7], "O246": [-1.24, -2.76, -0.37], "O250": [0.64, 1.85, 2.52], "O234": [-1.28, -1.44, -2.7], "O244": [-0.47, 2.84, -2.01], "Si158": [-0.84, 1.6, 3.08], "Si9": [-2.15, -2.35, -1.66], "O225": [3.29, -0.38, -1.44], "O215": [1.28, -1.05, -3.23], "H141": [0.4, 3.66, 0.2], "O216": [0.68, -3.56, 1.29], "Si153": [2.63, -0.2, -2.89], "O245": [-1.85, 2.59, 2.32], "Si2": [-0.24, -3.99, 0.02], "O240": [3.15, 1.94, 1.52], "Si133": [-0.23, -1.0, -3.87], "Si126": [-0.76, 1.17, -4.81], "O256": [-0.37, -2.09, -5.09], "Si5": [4.2, -1.36, -5.22], "Si115": [-1.45, -2.59, -6.28], "Si120": [2.33, -1.51, -6.57], "Si107": [1.65, 0.44, -7.63], "Si109": [2.8, -3.36, -7.85]}}, "change of HSE06's formation energy in a cell of twice the area, eV": -0.09, "higher_forms_without_the_electronic_search": {"r²SCAN": [{"eV_higher": 1.62, "net_spin_moment_mu_B": 1, "new_bonds_angstrom": {"H134–H258": 0.74}, "broken_bonds_angstrom": {"Si133–H134": 3.79}}, {"eV_higher": 2.49, "net_spin_moment_mu_B": 1}]}}, {"charge": "−1", "formation_energy_eV": {"HSE06": 0.84, "HISS": 1.13, "r²SCAN": 0.52}, "in_HSE06": {"net_spin_moment_mu_B": 0, "atoms": [{"atom": "H258", "bonds_angstrom": {"H134": 0.744}, "iao_charge": 0.01}, {"atom": "Si120", "bonds_angstrom": {"Si109": 2.303, "Si5": 2.309, "Si107": 2.342}, "bond_angles_degrees": [94.9, 106.3, 109.5], "iao_charge": -0.4, "iao_charge_in_the_clean_stack": 0.48}, {"atom": "O256", "bonds_angstrom": {"Si133": 1.632, "Si115": 1.664}, "bond_angles_degrees": [145.3], "iao_charge": -0.89, "iao_charge_in_the_clean_stack": -0.87}, {"atom": "Si133", "bonds_angstrom": {"O256": 1.632, "O234": 1.642, "O215": 1.644, "Si126": 2.427}, "bond_angles_degrees": [104.0, 105.8, 108.9, 111.7, 111.8, 114.3], "iao_charge": 1.47, "iao_charge_in_the_clean_stack": 1.17}, {"atom": "H134", "bonds_angstrom": {"H258": 0.744}, "iao_charge": -0.01, "iao_charge_in_the_clean_stack": -0.16}], "new_bonds_angstrom": {"Si133–O256": 1.63, "H134–H258": 0.74}, "broken_bonds_angstrom": {"Si120–O256": 3.08, "Si133–H134": 3.65}, "largest_move_of_a_host_atom_angstrom": {"within 5 Å": 1.33, "beyond": 1.35}, "included_correction_for_periodic_images_eV": 0.03, "near_atoms_angstrom": {"H258": [0.37, 0.15, 0.05], "H134": [0.01, 0.51, -0.49], "O203": [-1.24, 0.08, 2.7], "O246": [-1.28, -2.79, -0.35], "O234": [-1.32, -1.32, -2.57], "O250": [0.64, 1.84, 2.52], "O244": [-0.47, 2.85, -2.02], "O215": [1.22, -1.04, -3.15], "Si158": [-0.84, 1.6, 3.07], "Si9": [-2.18, -2.33, -1.63], "O225": [3.27, -0.36, -1.45], "H141": [0.42, 3.65, 0.18], "O216": [0.66, -3.57, 1.29], "Si153": [2.59, -0.2, -2.9], "O245": [-1.86, 2.58, 2.32], "Si133": [-0.29, -0.99, -3.81], "O240": [3.14, 1.95, 1.52], "Si2": [-0.25, -4.0, 0.01], "Si126": [-0.76, 1.16, -4.82], "O256": [-0.58, -2.17, -4.9], "Si5": [4.06, -1.38, -5.29], "Si115": [-1.46, -2.59, -6.25], "Si120": [2.05, -1.62, -6.41], "Si107": [1.72, 0.36, -7.61], "Si109": [2.81, -3.27, -7.83]}}, "change of HSE06's formation energy in a cell of twice the area, eV": -0.05, "higher_forms_without_the_electronic_search": {"r²SCAN": [{"eV_higher": 0.8, "net_spin_moment_mu_B": 0, "new_bonds_angstrom": {"Si133–H258": 1.48}, "broken_bonds_angstrom": {"Si126–Si133": 3.93}}, {"eV_higher": 1.75, "net_spin_moment_mu_B": 0, "new_bonds_angstrom": {"Si121–H258": 1.51}}, {"eV_higher": 1.85, "net_spin_moment_mu_B": 0, "new_bonds_angstrom": {"Si167–H258": 1.52}}, {"eV_higher": 1.92, "net_spin_moment_mu_B": 0, "new_bonds_angstrom": {"H134–H258": 0.74}, "broken_bonds_angstrom": {"Si133–H134": 4.38}}, {"eV_higher": 2.25, "net_spin_moment_mu_B": 0, "new_bonds_angstrom": {"Si148–H258": 1.5}}, {"eV_higher": 2.36, "net_spin_moment_mu_B": 0, "new_bonds_angstrom": {"Si2–H258": 1.5}}, {"eV_higher": 2.41, "net_spin_moment_mu_B": 0, "new_bonds_angstrom": {"Si144–H258": 1.51}}, {"eV_higher": 2.85, "net_spin_moment_mu_B": 0, "new_bonds_angstrom": {"Si158–H258": 1.5}}]}}], "agreement_of_the_functionals": {"formation_energies_of_one_sign": "3 of 3"}, "run_times": ["r²SCAN relaxation in our DFT code (257 atoms): 65 s on 16 vCPUs (AMD EPYC).", "search of the defect's forms with the learned potential PET-MAD, 2 runs (258 atoms): 331 to 614 s each on 16 vCPUs (Intel Xeon).", "r²SCAN single point with a search for lower states in our DFT code (257 atoms): 113 s on 16 vCPUs (AMD EPYC).", "r²SCAN rough single points on the proposed forms in our DFT code, 8 runs (258 atoms): 119 to 211 s each on 16 vCPUs (AMD EPYC 9755, Intel Xeon 6975P-C).", "r²SCAN relaxation in our DFT code, 27 runs (257 to 258 atoms): 11 to 28 s each on one H100.", "relaxations with a learned potential, and not DFT, 6 runs (258 atoms): 6 to 13 s each on one shared H100.", "r²SCAN single point with a search for lower states in our DFT code, 5 runs (258 atoms): 11 to 18 s each on one H100.", "HSE06 relaxation in our DFT code (257 atoms): 22 s on one H200.", "HSE06 single point with a search for lower states in our DFT code (257 atoms): 37 s on one H200.", "HSE06 relaxation in our DFT code, 6 runs (258 to 515 atoms): 21 to 137 s each on one H100.", "HSE06 single point with a search for lower states in our DFT code, 5 runs (258 atoms): 34 to 38 s each on one H100.", "HISS single point with a search for lower states in our DFT code, 3 runs (258 atoms): 48 to 49 s each on one H100.", "HISS single point with a search for lower states in our DFT code (257 atoms): 46 s on one H200.", "TASK single point with a search for lower states in our DFT code, 3 runs (258 atoms): 12 to 15 s each on one H100.", "TASK single point with a search for lower states in our DFT code (257 atoms): 122 s on 16 vCPUs (AMD EPYC).", "HSE06 relaxation in our DFT code (514 atoms): 777 s on 60 vCPUs (Intel Xeon)."]}